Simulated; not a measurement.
{"property": "migration barrier of a dopant or an impurity", "host": "In2O3", "host_structure": "bixbyite", "guest": "Cr", "defect": "interstitial Cr", "charge": 3, "unpaired_electrons": 3, "choice_of_charge": "A rough first look in r²SCAN tried the charges +3, +2, +1 and 0, and set aside +2, +1 and 0, for which it had no lowest form that held its carriers. This one was taken as the only one left. It needn't be the stable one at a given Fermi level.", "definition": "The highest point of the lowest path that was found on which the guest can travel without end in at least one direction, counted from the defect's lowest form (a form is a relaxed local minimum), at a fixed charge and spin. As for diffusion in equilibrium, the path needn't pass through that form, though a guest that starts there has to get out of it first. The guest may take a host atom's site while that atom stays beside it (within 3.3 Å for the lowest form, unless the path has a lower one, and about 4.7 Å on the way, or 0.3 Å more in the larger cell). It leaves out the energy to form the defect, and any trapping at others.", "method": "Plane-wave PAW DFT in our DFT code, on the host's r²SCAN lattice, with the supercell fixed and all atoms free. Forms were relaxed from many starts and joined by climbing-image elastic bands, in r²SCAN at 420 eV, in 80 sites with one mean-value k-point. The search then went on from its low forms and hops in 320 sites with one mean-value k-point. In all it took 134 relaxations and 80 bands in r²SCAN. r²SCAN's barrier is from single points on the deciding structures, at 520 eV with 2×2×2 k-points. HSE06's adds to each of those the change from r²SCAN to HSE06 in the 80-site cell, where both relaxed the forms and the bands. HSE06 had no search of its own. The number of unpaired electrons was held, and a path on which it changes could be lower. A charged cell has a uniform background, and no correction, which would nearly cancel in a barrier. There is no zero-point, thermal, spin–orbit or added dispersion term.", "known_errors": "Against measured barriers of interstitials, r²SCAN missed 13 in covalent semiconductors, mostly silicon, by 0.11 eV on average (at worst 0.75 too low); 5 of H, Li and He in TiO₂, SnO₂ and In₂O₃ by 0.42 eV on average (at worst 1.15 too low); and 10 loosely measured ones, most in nitrides, by 0.43 eV on average (at worst 1.15 too low). HSE06 did about as well. None was of a halogen or in HfO₂, ZrO₂ or Al₂O₃, and a measured barrier can include trapping or be along a harder direction. The search can miss a lower form or path. A second one, with other random starts and twice the effort, moved 3 of 97 barriers by over 0.1 eV. VASP, on the same structures, came within 0.02 eV of 18 r²SCAN barriers of closed-shell defects in hosts with a gap, on average, and 0.11 at worst.", "doubts": ["Some of these results are doubtful; see the notes after them."], "migration_barrier_eV": {"r2SCAN": 1.65, "HSE06": 1.48}, "r2SCAN_barrier_is_for_travel": "in all three dimensions", "directions": {"about": "These are r²SCAN's as relaxed, and those by extent count from form A. Directions and planes are in the conventional cell, and stand for their equivalents, which together may span more dimensions than one path does. All but the lowest had a lighter search, and so are upper bounds.", "r2SCAN_barriers_by_extent_of_travel_eV": {"in all three dimensions": 1.65}}, "path": {"about": "Structures and energies here are r²SCAN's as relaxed, before the final single points, and energies count from form A. A letter stands for all of a form's copies by symmetry, and a hop may be taken either way. Up to five of the lowest forms are listed, with those on the path. Other atoms than those named may lie well off their sites.", "forms": {"A": {"r2SCAN_energy_eV": 0.0, "is": "Cr between the sites. Nearest to the guest are 6 O at 1.99 to 2.12 Å."}, "B": {"r2SCAN_energy_eV": 0.36, "is": "Cr between the sites. Nearest to the guest are 6 O at 2.02 Å."}, "C": {"r2SCAN_energy_eV": 0.89, "is": "Cr 0.3 Å from a site of In, with a displaced In atom 2.6 Å from it. Nearest to the guest are 6 O at 1.93 to 2.17 Å."}, "D": {"r2SCAN_energy_eV": 0.97, "is": "Cr 0.4 Å from a site of In, with a displaced In atom 2.6 Å from it. Nearest to the guest are 3 O at 1.92 Å and 3 O at 2.24 Å."}, "E": {"r2SCAN_energy_eV": 1.06, "is": "Cr between the sites. Nearest to the guest are 6 O at 1.92 to 2.16 Å."}, "F": {"r2SCAN_energy_eV": 1.51, "is": "Cr between the sites. Nearest to the guest are 5 O at 1.90 to 2.07 Å."}}, "hops": [{"hop": 1, "between": ["F", "A"], "largest_moves": "Cr by 1.2 Å", "r2SCAN_energies_along_it_eV": [1.51, 1.65, 1.04, 0.33, 0.0], "is_the_highest": true, "its_moments_or_occupations_change_on_the_way": true}, {"hop": 2, "between": ["E", "F"], "largest_moves": "Cr by 1.4 Å and In by 1.1 Å", "r2SCAN_energies_along_it_eV": [1.06, 1.28, 1.38, 1.48, 1.63, 1.51]}], "a_sequence_of_hops_that_repeats": [1, 2, 2, 1], "at_the_highest_saddle": "Nearest to the guest are 4 O at 1.87 to 1.93 Å."}, "r2SCAN_as_relaxed_by_sites_in_the_supercell_eV": {"80": 1.96, "320": 1.65, "80, for the larger cell's form and saddle": 1.79}, "structures": {"about": "The cells are the host's r²SCAN ones. The atoms are those within 4.5 Å of the guest, in Å from it, as r²SCAN relaxed them. The saddle needn't lie beside the lowest form.", "space_group": "Ia-3 (206)", "conventional_cell_ang": [[10.157, 0.0, 0.0], [0.0, 10.157, 0.0], [0.0, 0.0, 10.157]], "supercell_ang": [[-10.157, 10.157, 10.157], [10.157, -10.157, 10.157], [10.157, 10.157, -10.157]], "lowest_form": ["Cr 0.00 0.00 0.00", "O 0.09 0.06 1.99", "O 0.06 -1.99 -0.09", "O -1.99 0.09 -0.06", "O -0.21 0.09 -2.10", "O 0.09 2.10 0.21", "O 2.10 -0.21 -0.09", "In -1.55 -1.55 1.55", "In 1.46 -1.39 -1.80", "In 1.80 1.46 1.39", "In -1.39 1.80 -1.46", "O -0.26 -2.66 2.73", "O -2.73 -0.26 2.66", "O -2.66 -2.73 0.26", "O 2.88 2.51 -0.16", "O 0.16 2.88 -2.51", "O 2.51 0.16 -2.88", "In 1.31 -1.25 3.42", "In -1.25 -3.42 -1.31", "In -3.42 1.31 1.25", "O -2.68 2.86 -0.14", "O 2.86 0.14 2.68", "O 0.14 -2.68 -2.86", "In -1.28 0.97 3.82", "In -3.82 -1.28 -0.97", "In 0.97 -3.82 1.28", "In 1.33 3.82 -0.99", "In 3.82 0.99 -1.33", "In 0.99 1.33 -3.82", "In -1.25 3.82 1.24", "In 3.82 -1.24 1.25", "In -1.24 -1.25 -3.82", "O -2.18 2.47 2.63", "O -2.63 -2.18 -2.47", "O 2.47 -2.63 2.18"], "highest_saddle": ["Cr 0.00 0.00 0.00", "O 0.60 -0.42 -1.73", "O -1.63 -0.91 0.21", "O 0.39 -0.59 1.78", "O 1.00 1.65 0.11", "O -1.81 1.86 -0.49", "In -1.09 1.14 -2.33", "In 2.20 0.71 1.67", "In -0.62 -2.50 1.29", "In -0.50 2.84 1.26", "O 3.14 -0.36 0.09", "O 0.76 -3.07 -0.34", "In 2.32 -1.94 -1.22", "In -3.14 0.57 0.89", "O -1.93 1.57 2.33", "O -2.17 -0.55 -2.75", "O 0.83 2.00 2.84", "O 0.59 2.16 -2.85", "In -2.81 -2.05 -1.26", "In -0.56 0.63 3.75", "In 1.70 3.22 -1.30", "In 2.02 0.64 -3.43", "O -2.01 -3.62 0.05", "O 3.16 -0.82 2.86", "O 0.89 -3.46 2.48", "O 0.42 4.34 0.11", "In -0.74 -1.74 -3.94", "O -4.30 -0.85 -0.33", "O 3.43 -0.77 -2.66", "O 3.22 2.03 -2.22", "O -1.54 -3.19 -2.69"]}, "notes_on_the_results": {"doubts": ["r²SCAN's barrier changed by -0.30 eV from the smaller supercell to the larger, so it may not be converged in the cell's size."]}, "warnings_in_any_run_including_those_set_aside": {"cutoff_below_recommended": "The cutoff of 420 eV is below the recommended 500 eV.", "changed_orbitals": "An atom's p, d or f electrons moved to other orbitals or atoms between two SCF runs.", "changed_spin": "The magnetic moment of an atom or the cell changed by 0.3 Bohr magnetons between two SCF runs.", "neb_electronic_states": "The barrier may be based on energies from two different electronic states.", "neb_end_point": "The last end point is at least 0.556 eV higher than another geometry on the same side of the energy maximum, so the barrier from this end point is underestimated."}, "run_times": ["a first look at one charge, with several r²SCAN relaxations side by side, in our DFT code (81 atoms): 474 s on 16 vCPUs (AMD EPYC).", "a stretch of the search, which is many r²SCAN relaxations and elastic bands, in our DFT code, 3 runs (81 atoms): 5,337 to 6,408 s each on 16 vCPUs (AMD EPYC).", "r²SCAN single point, in our DFT code, 4 runs (81 atoms): 21 to 41 s each on 16 vCPUs (AMD EPYC).", "a stretch of the search, which is many r²SCAN relaxations and elastic bands, in our DFT code, 3 runs (321 atoms): 3,281 to 9,573 s each on 32 vCPUs (Intel Xeon).", "r²SCAN single point, at the higher cutoff and on the finer mesh, in our DFT code, 4 runs (321 atoms): 625 to 901 s each on 32 vCPUs (AMD EPYC, Intel Xeon).", "relaxations in r²SCAN and then in HSE06, in our DFT code (81 atoms): 156 s on 16 vCPUs (AMD EPYC).", "elastic bands in r²SCAN and then in HSE06, with their ends' relaxations, in our DFT code, 3 runs (81 atoms): 1,251 to 1,784 s each on 16 vCPUs (AMD EPYC).", "HSE06 single point, in our DFT code (81 atoms): 141 s on 16 vCPUs (AMD EPYC)."]}